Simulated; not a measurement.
{"formula": "Eu3GdV4O16", "space_group": "C222", "property": "Mössbauer parameters", "of": {"nucleus": "151Eu"}, "method": {"name": "r²SCAN", "program": "dft", "known_error": "In our tests its isomer shifts missed 26 measured ones by 1.3 mm/s on average, of a range of 14."}, "notes": ["The parameters are for atoms at rest. Velocities are for the γ ray of 21.54 keV. The coupling is eQVzz, for the ground level's tabulated quadrupole moment Q of +903 mb (Stone, IAEA, INDC(NDS)-0833, 2021). A site's number counts its element's sites in the structure's order.", "The isomer shift is against EuF₃, from the density at the nucleus by a straight line that is fitted to the measured shifts of 26 sites. It spreads the shifts of Eu(II) about half as widely again as they are measured. For Eu(III) it has held only in oxides and a fluoride. Beside Cl and Br, r²SCAN left that ion partly divalent, and its shift 4 mm/s too low. We haven't compared this nucleus's calculated couplings with measured ones.", "Spin–orbit coupling is left out, which can move the gradients at and beside Eu and Gd. In our tests it moved some heavy elements' by next to nothing, and Bi's in Bi₂Se₃ by over half.", "The gradients are those of the magnetic state, whose order, uneven filling of the orbitals or slight distortion can give a site a gradient or an asymmetry that the structure's symmetry forbids.", "The line was fitted to shifts from −13.6 to +0.8 mm/s, so one outside that range may be further off.", "The remaining notes are on the crystal's structure and ground state.", "r²SCAN puts Eu's filled 4f levels too high, which narrows the gap of a compound of divalent Eu or closes it, and its volume can be 5% too small. It also binds trivalent Eu too weakly, by about 0.6 eV for each Eu atom beyond its usual error, in our test against measurement.", "Beside the open 4f shell of trivalent Ce, Eu or Yb, the gap in r²SCAN usually opens at the 4f levels, and was 4 to 8 times too narrow in our tests on five oxides.", "r²SCAN can choose the wrong magnetic order, or give one to a crystal that really has none."], "caution": "The crystal's structure or ground state is in some doubt; see the notes after the results.", "structure": {"cell": {"a": 6.355, "b": 10.274, "c": 10.2}, "sites": [["Eu", "2a", 0, 0, 0], ["Eu", "4k", 0.25, 0.25, 0.2505], ["Gd", "2c", 0.5, 0, 0.5], ["V", "2b", 0, 0.5, 0], ["V", "2d", 0, 0, 0.5], ["V", "4k", 0.25, 0.25, 0.7495], ["O", "8l", 0.0799, 0.3408, 0.6576], ["O", "8l", 0.078, 0.1605, 0.8413], ["O", "8l", 0.1715, 0.4102, 0.0919], ["O", "8l", 0.1722, 0.0902, 0.4089]], "relaxed_in": "r²SCAN", "starting_structure": "a guess, made by putting other elements into another crystal's structure, and relaxing or resizing it with learned potentials"}, "values": {"sites": {"Eu1": {"isomer_shift_mm_per_s": 1.6, "quadrupole_coupling_mm_per_s": null}, "Eu2": {"isomer_shift_mm_per_s": 1.6, "quadrupole_coupling_mm_per_s": null}}, "mean_isomer_shift_mm_per_s": 1.6}, "ground_state": {"method": "r²SCAN", "program": "dft", "energy_above_hull_meV_per_atom": 0, "magnetic_order": "ferrimagnetic", "kind_of_order_is_decided_in_this_method": false}, "notes_on_the_results": {"notes": ["At Eu1 the calculation gives a quadrupole coupling eQVzz of +7.53 mm/s, from Vzz = +5.99 along a and η = 0.47, with Vzz in 10²¹ V/m².", "At Eu2 the calculation gives a quadrupole coupling eQVzz of +8.18 mm/s, from Vzz = +6.51 along a and η = 0.06, with Vzz in 10²¹ V/m².", "No quadrupole coupling is given as a value, since the f shell isn't half full, and this calculation can't be relied on for which of its orbitals are filled.", "No hyperfine field is given, since in our tests at Eu and Gd its contact part was 3 to 8 times the whole measured field.", "The remaining notes are on the crystal's structure and ground state.", "Its Eu has a moment of about 6 μB, which marks it as trivalent, or nearly so. The real trivalent ion has no moment in its ground state, since its orbital moment, which is left out here, cancels its spin. r²SCAN also puts its one empty majority-spin 4f level at or just above the Fermi level, which closes any real gap or makes it far too narrow.", "The magnetic order is undecided, since the lowest states are too close to rank with confidence."]}, "run_times": {"this_property": ["r²SCAN single point with electric field gradients (24 atoms, 144 k-points, spin-polarised): 3.0 min on 16 vCPUs (Intel Xeon)."]}}